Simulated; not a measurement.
{"formula": "CdCO3", "space_group": "R-3c", "property": "the elastic constants, and the bulk, shear and Young's moduli", "method": {"name": "small strains, starting from the crystal as relaxed in BLYP", "program": "our DFT code", "run_in": "BLYP", "as_run": ["Our DFT code strained the relaxed crystal, in BLYP."], "by_quantity": ["bulk modulus: BLYP, Hill's mean"], "in_general": "The cell is strained slightly along each independent direction, its atoms are relaxed, and the elastic constants are read from the stresses, in the ground state's own method and magnetic order. The moduli are Hill's means for a dense polycrystal at 0 K. They say how a perfect crystal gives at first, and nothing of when it yields or breaks. Our DFT code, VASP or ABINIT gives the forces and stresses, and our own scripts fit the constants to them. Outside our DFT code they also relax the atoms, and they correct VASP's stress for its cutoff."}, "notes": ["Our DFT code strained the relaxed crystal, in BLYP."], "structure": {"cell": {"a": 5.041, "c": 16.883}, "sites": [["Cd", "6b", 0, 0, 0], ["C", "6a", 0, 0, 0.25], ["O", "18e", 0.2578, 0, 0.25]], "relaxed_in": "BLYP", "starting_structure": "a measured one from the Crystallography Open Database"}, "values": {"bulk_modulus_in_GPa": 83, "shear_modulus_in_GPa": 31, "Young's_modulus_in_GPa": 82}, "notes_on_the_results": {"notes": ["Elastic constants in GPa (atoms relaxed under strains of about 1%, x along a and y in the plane of a and b): C₁₁ = 153, C₁₂ = 77.0, C₁₃ = 59.2, C₃₃ = 90.2, C₄₄ = 27.2, C₁₄ = 6.7.", "A polycrystal, by Hill's mean: bulk modulus 83.3 GPa, shear modulus 30.7 GPa, Young's modulus 82.0 GPa, Poisson's ratio 0.34."]}, "run_times": {"this_calculation": ["Our DFT code, BLYP relaxation in a fixed cell for the elastic constants, 4 runs (10 atoms, 196 k-points, 5 steps): 18 to 19 s each on 4 vCPUs (AMD EPYC), summing to 75 s."]}}